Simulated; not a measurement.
{"formula": "CaLaFeO4", "space_group": "C222_1", "property": "magnetic ground state among collinear orders", "method": {"name": "r²SCAN+U (U = 2.5 eV on Fe)", "program": "dft", "known_error": "On oxides and halides with a U in our tests, it told rightly whether a magnet has a net moment or is an antiferromagnet in 158 of 184, missed measured ordered moments by 0.3 μB on average, and gave an order to 10 of 11 that really have none. Its competing phases and elements may have used any of our builds. Put on one zero, their energies agreed within 0.13 meV per atom in nine of ten, but about one magnetic run in fifty ended in another state."}, "notes": ["The moments are spins alone, and a site's is that within a sphere whose radius is about 0.4 of its atom's shortest bond.", "A label such as O1 counts that element's sites, in the structure's order.", "In our tests on oxides, the gap in r²SCAN with a U missed measured ones by 0.5 eV on average, and was about as often too wide as too narrow."], "caution": "Some of these results are doubtful; see the notes after them.", "structure": {"cell": {"a": 5.417, "b": 12.479, "c": 5.417}, "sites": [["Ca", "4b", 0, 0.1033, 0.25], ["La", "4b", 0, 0.3913, 0.25], ["Fe", "4b", 0, 0.7544, 0.25], ["O", "4b", 0, 0.5784, 0.25], ["O", "4b", 0, 0.9196, 0.25], ["O", "8c", 0.2149, 0.2438, 0.4641]], "relaxed_in": "r²SCAN+U (U = 2.5 eV on Fe)", "starting_structure": "a calculated one from the Materials Project"}, "values": {"magnetic_order": "antiferromagnetic", "kind_of_order_is_decided_in_this_method": true, "net_moment_μB_per_formula_unit": 0.0, "site_moments_μB": {"Fe": [3.86, -3.86], "O1": [0.07, -0.07], "O2": [0.11, -0.11]}, "list_of_orders": [{"order": "the ground state's order (spins opposed in all of the Fe–Fe pairs at 3.84 Å, all at 6.72 Å and none at 6.82 Å)", "energy_meV_per_magnetic_atom": -206}, {"order": "spins opposed in all of the Fe–Fe pairs at 3.84 Å, none at 6.72 Å and all at 6.82 Å", "energy_meV_per_magnetic_atom": -206}, {"order": "spins opposed in half of the Fe–Fe pairs at 3.84 Å, none at 6.72 Å and half at 6.82 Å", "energy_meV_per_magnetic_atom": -113}, {"order": "spins opposed in half of the Fe–Fe pairs at 3.84 Å, half at 6.72 Å and all at 6.82 Å", "energy_meV_per_magnetic_atom": -113}, {"order": "parallel spins", "energy_meV_per_magnetic_atom": 0}]}, "ground_state": {"method": "r²SCAN+U", "program": "dft", "energy_above_hull_meV_per_atom": 66}, "notes_on_the_results": {"notes": ["By their coarse meshes of k-points, the list's energies can be several meV off.", "Spins are opposed in all of the Fe–Fe pairs at 3.83 Å and in none at 5.42 Å. The spins form alternating (001) layers, 2.7 Å apart. The pairs that O bridges at over 140° are Fe–O–Fe at 3.83 Å (163°), all opposed.", "This is the lowest state found from ten collinear starts. The list's distances and energies, per Fe, are from rougher runs with fewer k-points, on the structure relaxed from parallel spins. With the two compared states relaxed and with the full k-points, this state lies 213 meV per Fe below parallel spins. The list leaves out further states, from −113 up."]}}